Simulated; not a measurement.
{"formula": "Cs2Hg3I8", "space_group": "Cm", "property": "relaxed structure and ground state", "method": {"name": "r²SCAN+D3", "program": "dft", "in_general": "The crystal is relaxed with density functional theory in a plane-wave PAW code, using r²SCAN+D3, with spin. That is r²SCAN, a meta-GGA functional, with the D3(BJ) correction for dispersion forces. DFT starts from a learned potential's guess (PET-MAD or PET-OMat) where that lies near the starting structure, and from the starting structure too where the guess goes far. A few collinear magnetic orders are tried wherever a moment survives, and the relaxation keeps the starting symmetry unless such an order lowers it. All this is at 0 K, for perfectly ordered crystals, without zero-point energy, spin–orbit coupling or a Hubbard U. D3 adds an attraction between pairs of atoms, whose strength goes by their elements and their numbers of neighbours. It is used with Becke–Johnson damping and without its three-body term. D4 has one, but its pair terms differ too, since they depend on charges and have other fitted numbers. In the binding between layers, chains or molecules, that difference outweighed the triples in about half of 38 crystals that we compared. For some elements the pairs' strength can change abruptly with the number of neighbours, which put steps of up to 75 meV per atom in the energies of their measured crystals as we scaled the cells. Such steps turned up with Cr, Mn, Fe, Co, Ni, Ge, Mo, Tc, Ru, Pd, In, Sn, W, Re, Tl and Pb, though seldom with some of them.", "caveats": ["Spin–orbit coupling, which is left out, may narrow this gap. In our tests on 207 iodides, pooled over methods from PBE and r²SCAN to hybrids and G₀W₀, it took 0.2 eV off the gap in the median, and up to 0.5."]}, "structure": {"cell": {"a": 7.41, "b": 22.019, "c": 7.741, "beta": 110.04}, "sites": [["Cs", "4b", 0, 0.1315, 0], ["Hg", "2a", 0.2176, 0, 0.5443], ["Hg", "4b", 0.3714, 0.1933, 0.6366], ["I", "2a", 0.3104, 0, 0.9159], ["I", "2a", 0.8716, 0, 0.2686], ["I", "4b", 0.008, 0.3072, 1.0128], ["I", "4b", 0.4555, 0.3076, 0.4952], ["I", "4b", 0.4683, 0.0945, 0.4589]], "relaxed_in": "r²SCAN+D3", "starting_structure": "a calculated one from the Materials Project", "before_relaxation": {"space_group": "Cm", "cell": {"a": 7.494, "b": 22.362, "c": 7.89, "beta": 109.2}, "sites": [["Cs", "4b", 0, 0.1328, 0], ["Hg", "2a", 0.2146, 0, 0.5385], ["Hg", "4b", 0.3611, 0.1924, 0.6295], ["I", "2a", 0.3013, 0, 0.9017], ["I", "2a", 0.8767, 0, 0.2675], ["I", "4b", 0.0023, 0.3075, 0.9974], ["I", "4b", 0.451, 0.306, 0.4931], ["I", "4b", 0.4538, 0.0957, 0.4472]]}}, "values": {"volume_Å3_per_atom": 45.64, "density_g_per_cm3": 5.27, "formation_energy_eV_per_atom": -0.812, "band_gap_eV": 2.08, "least_direct_gap_eV": 2.08, "magnetic_order": "none"}, "notes_on_the_results": {"notes": ["Relaxed Cs₂Hg₃I₈: space group Cm, 13 atoms in the primitive cell, 45.64 Å³ per atom, 5.27 g/cm³", "Neighbours: Cs has 8 I at 3.87 to 4.18 Å [1 more I at 4.74 Å]. Hg1 has 4 I (2 at 2.72 and 2 at 3.01 Å) [HgI₄, with angles of 87, 106, 108 and 131°]. Hg2 has 4 I at 2.74 to 2.90 Å [HgI₄ tetrahedron, angles 102 to 117°]. I1 and I2 have 1 Hg at 2.72 Å and 2 Cs at 3.87 to 3.89 Å. I3 has 1 Hg at 2.74 Å and 3 Cs (1 at 3.87, 1 at 3.92 and 1 at 3.97 Å). I4 has 2 Hg at 2.89 and 2.90 Å (101° apart) and 2 Cs at 4.04 and 4.18 Å. I5 has 2 Hg at 2.80 and 3.01 Å (99° apart) and 1 Cs at 4.11 Å.", "Formation energy: −0.812 eV per atom, from bcc Cs (space group Im-3m), solid Hg (space group R-3m) and solid I₂ (space group Cmce).", "Magnetism: no moments survive from a start with parallel spins.", "Band gap (r²SCAN+D3): 2.08 eV, direct, at Γ. Spin–orbit coupling, which is left out, may narrow this gap. In our tests on 207 iodides, pooled over methods from PBE and r²SCAN to hybrids and G₀W₀, it took 0.2 eV off the gap in the median, and up to 0.5."]}, "run_times": {"this_calculation": ["r²SCAN+D3 single point (13 atoms, 15 k-points, spin-polarised): 39 s on 4 vCPUs (AMD EPYC).", "r²SCAN+D3 relaxation, 2 runs (13 atoms): 19 s (75 k-points, 2 steps) and 86 s (15 k-points, 7 steps) on 16 vCPUs.", "r²SCAN+D3 single point with band energies (13 atoms, 15 k-points, bands at 53 k-points): 17 s on 16 vCPUs (AMD EPYC).", "r²SCAN+D3 single point with band energies (13 atoms, 15 k-points, bands at 5 k-points): 20 s on 4 vCPUs (AMD EPYC).", "s-dftd3, D3 dispersion energies at several volumes (13 atoms): 1 s on 4 vCPUs (AMD EPYC).", "Together these used 37 vCPU-minutes."]}}